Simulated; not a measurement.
{"formula": "Na8OI3Br3", "space_group": "R-3m", "property": "orbital make-up of the electronic states", "method": {"name": "r²SCAN+rVV10, with Löwdin's projections of the states", "program": "our DFT code", "known_error": "In our tests on 61 crystals, our DFT code and VASP agreed within 0.05 eV on a centre and 1 point on a share nine times in ten, but another choice of orbitals often changes a share by 10 to 60% of itself, and typically moves a centre by 0.1 eV, or by 0.3 for an early metal's d and 0.7 for a metal's p."}, "notes": ["Our DFT code projects the states on free atoms' orbitals, made orthogonal by Löwdin's method, and our own script averages over energy, so counts and shares are approximate.", "A shell's centre is the mean energy of the middle 80% of its filled states, over all its element's atoms, and its marks are the means around their 10% and 90% points. Its count includes its share of the bonds, so a formally empty shell has one too.", "What a shell has below the lowest energy that is counted, as in the 2s bands of N, O and F, is left out, so its count can be short.", "Energies are from the valence-band top, and states are counted down to −12 eV. A shell may have gaps between its marks, so its centre is a mean and needn't be a level. Weight in a distant band can pull a mark far out, and the centre too.", "The shares of the highest filled and the lowest empty state are means over any states that are degenerate with them. Those within 0.3 eV can differ, since a flatter band nearby can outweigh that state.", "These states are calculated without spin–orbit coupling, which would split Br 4p and I 5p.", "The remaining notes are on the crystal's structure and ground state.", "The gap in r²SCAN+rVV10 is typically 20 to 30% too narrow, by our tests."], "caution": "Some of these results are doubtful; see the notes after them.", "values": {"filled_shells": {"O 2p": {"electrons_per_atom": 5.4, "centre_eV": -0.16, "lower_mark_eV": -0.3, "upper_mark_eV": -0.1}, "I 5p": {"electrons_per_atom": 5.7, "centre_eV": -1.72, "lower_mark_eV": -2.8, "upper_mark_eV": -0.8}, "Br 4p": {"electrons_per_atom": 5.7, "centre_eV": -2.5, "lower_mark_eV": -3.2, "upper_mark_eV": -1.7}}, "shares_within_0.3_eV_of_the_valence_band_top_percent": {"O 2p": 88, "I 5p": 3, "Br 4p": 1, "the rest": 7}, "shares_within_0.3_eV_of_the_conduction_band_bottom_percent": {"I 5p": 1, "Br 4p": 1, "O 2p": 1, "the rest": 97}, "shares_of_the_highest_filled_state_percent": {"O 2p": 89, "I 5p": 7, "the rest": 4}, "shares_of_the_lowest_empty_state_percent": {"the rest": 100}}, "structure": {"cell": {"a": 8.428, "c": 21.363}, "sites": [["Na", "6c", 0, 0, 0.2577], ["Na", "18h", 0.1306, 0.8694, 0.0608], ["O", "3a", 0, 0, 0], ["I", "9d", 0.5, 0, 0.5], ["Br", "9e", 0.5, 0, 0]], "relaxed_in": "r²SCAN+rVV10", "starting_structure": "a calculated one from the Alexandria database"}, "ground_state": {"method": "r²SCAN+rVV10", "program": "our DFT code", "energy_above_hull_meV_per_atom": 54, "magnetic_order": "none"}, "notes_on_the_results": {"notes": ["The rest of the states lies in shells that aren't named, such as most elements' outer s, or in no orbital, as between the atoms. At the conduction-band bottom it is so large that the named shells are a poor description. Most metals' empty p shells aren't projected on, so their neighbours' counts and shares take in part of that weight."]}, "run_times": {"this_property": ["Our DFT code, r²SCAN+rVV10 single point with density of states (15 atoms, 4×4×4 k-mesh, 8×8×8 k-mesh for the density of states): 45 s on 16 vCPUs (Intel Xeon)."]}}